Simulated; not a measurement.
{"formula": "SrCaPd4", "space_group": "F-43m", "property": "plasma frequency and Fermi velocity", "method": {"name": "r²SCAN", "program": "The DFT code and BoltzTraP2 26.3.1", "known_error": "In our tests on 28 metals, its plasma frequencies missed the measured ones by 13% in the median and were mostly too high, most of all in the magnets Fe and FeSn, at 1.7 and 2.6 times the measured."}, "notes": ["BoltzTraP2 interpolated the bands from 413 irreducible k-points. The sums over the Fermi surface are at 300 K, without spin–orbit coupling. The plasma frequency is Drude's, unscreened. All electrons are taken to have one mean free path λ, which isn't calculated. Correlations that make electrons heavier are left out."], "values": {"plasma_frequency_eV": 3.16, "rms_fermi_velocity_1e5_m_per_s": 4.11, "resistivity_times_mean_free_path_1e-16_ohm_m2": 23.5}, "structure": {"cell": {"a": 7.766}, "sites": [["Sr", "4a", 0, 0, 0], ["Ca", "4c", 0.25, 0.25, 0.25], ["Pd", "16e", 0.6247, 0.6247, 0.6247]], "relaxed_in": "r²SCAN", "starting_structure": "a calculated one from the Alexandria database"}, "ground_state": {"method": "r²SCAN", "program": "dft", "energy_above_hull_meV_per_atom": 9, "magnetic_order": "none"}, "notes_on_the_results": {"notes": ["On their own k-mesh, these sums have 0.44 states per eV and atom at the Fermi level."]}, "run_times": {"this_property": ["r²SCAN single point with band energies, 6 runs (6 atoms, 7×7×7 k-mesh): from 10 s (bands at 35 k-points) to 46 s (bands at 320 k-points) on 4 vCPUs (AMD EPYC), summing to 2.9 min.", "r²SCAN single point with band energies (6 atoms, 7×7×7 k-mesh, bands at 413 k-points): 10 s on 16 vCPUs (AMD EPYC).", "BoltzTraP2, band interpolation and Boltzmann transport, 4 runs (6 atoms): from 6 s (5 bands, 35 irreducible k-points) to 13 s (6 bands, 165 irreducible k-points) on 4 vCPUs (AMD EPYC), summing to 38 s.", "Together these used 17 vCPU-minutes."]}}